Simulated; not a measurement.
{"formula": "Hf2TiP2", "space_group": "P4/mbm", "property": "optical response and colour of a metal", "method": {"name": "r²SCAN", "program": "dft", "known_error": "In our tests on 21 metals, its reflectance near 633 nm missed the measured one by 4 percentage points in the median, but by 19 to 28 in copper, TiN and AuAl₂, and in an earlier test by 38 in VN."}, "notes": ["The spectrum is that of independent particles, without local fields or spin–orbit coupling. The free electrons' damping isn't calculated, but taken as 0.1 eV. The transitions between bands are smeared by 0.1 eV, and their lifetimes, which would smooth peaks and dips, are left out.", "A reflectance is a flat surface's at normal incidence, and the colour is that of its mirror reflection in daylight. They and ε are means over polarisations. The film is free-standing and has that mean ε, and the sunlight is AM1.5G. The sphere is far smaller than the wavelength, and a value for a range is a mean over photon energy.", "The lowest plasmon is taken as the first energy at which ε₁ rises through zero with an ε₂ under 2, or under 5 if that zero is sharp. The strongest peak of energy loss can lie far higher. Over 8 eV ε₁ often grazes zero, so the plasmon can be many eV wide, and another zero could have counted. Its energy hasn't been tested against measurement."], "structure": {"cell": {"a": 6.721, "c": 3.592}, "sites": [["Hf", "4g", 0.1634, 0.6634, 0], ["Ti", "2b", 0, 0, 0.5], ["P", "4h", 0.3591, 0.8591, 0.5]], "relaxed_in": "r²SCAN", "starting_structure": "a calculated one from the Alexandria database"}, "values": {"unscreened_plasma_energy_of_free_electrons_eV": 2.63, "least_unscreened_plasma_energy_over_polarisations_eV": 2.5, "polarisation_of_plasmon_and_onset": "none, as they are those of the mean ε", "lowest_plasmon_eV": 19.86, "interband_onset_eV": null, "reflectance_percent": {"450 nm": 45, "550 nm": 47, "633 nm": 48, "650 nm": 48}, "permittivity_at_633_nm": {"ε1": 2.1, "ε2": 16}, "interband_ε2": {"0.5 eV": 84, "0.75 eV": 62, "1 eV": 46, "1.25 eV": 33, "1.5 eV": 22, "2 eV": 16, "3 eV": 15, "5 eV": 11}, "colour_CIELAB": {"L*": 74, "a*": 1, "b*": 2, "C*": 2}, "sunlight_absorbed_by_an_opaque_piece_percent": 44, "daylight_through_a_10_nm_film_percent": 29, "width_of_hyperbolic_range_eV": 0.0, "absorption_of_a_small_sphere_in_water_um2_per_um3": {"400 to 700 nm": 14, "700 to 1350 nm": 5.6}, "mean_interband_ε2_from_800_to_2500_nm": 47}, "ground_state": {"method": "r²SCAN", "program": "dft", "energy_above_hull_meV_per_atom": 93, "magnetic_order": "none"}, "notes_on_the_results": {"notes": ["The free electrons' plasma energy is 2.63 eV (2.7 across c and 2.5 along c). The mean ε₁ first rises through zero at 0.32 eV, but with an ε₂ of 124 that is too damped to count as a plasmon. The lowest zero that is sharp, or has little loss, is the plasmon at 19.86 eV.", "The mean ε₂ of the transitions between bands is already over 1 at 0.3 eV, the lowest energy that is looked at, so no onset is given. A clear window, in which it stays under 1 just above the plasmon, is looked for only where the plasmon lies under 5 eV.", "The absorption of a small sphere of it in water has no strong, clear peak between 0.5 and 5 eV, but rises to 39 μm² per μm³ by 5 eV. The sphere's plasmon needs ε₁ near −3.5 and a small ε₂.", "From 3.55 eV to 3.97 eV, ε₁ is negative for one polarisation and positive for another, and that is the widest of several such stretches. But to count as hyperbolic it has to be larger in size than ε₂ in both, and no such range is 0.05 eV wide. Within that stretch it comes nearest at 3.82 eV, where ε is 1.0 + 10i across c and −1.1 + 11i along c."]}, "run_times": {"this_property": ["r²SCAN single point with independent-particle optics (10 atoms, 384 k-points, 96-point k-mesh for the optics, 155 bands, k·p interpolation between the k-points): 97 s on 4 vCPUs (Intel Xeon)."]}}